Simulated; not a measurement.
{"formula": "PbLa2Cl8", "space_group": "C2/m", "property": "refractive index and optical absorption", "method": {"name": "r²SCAN with spin–orbit coupling, by independent particles, with the shift that would give HSE06's gap without the coupling, and without excitons, local fields or phonons", "program": "dft", "known_error": "In our tests it missed 15 measured gaps of compounds of Tl, Pb or Bi by 0.4 eV on average, mostly too low, and eight refractive indices were 4% too high."}, "notes": ["Each transition is smeared by 0.1 eV, which limits how well an onset is placed.", "r²SCAN misplaces the f levels of La, so the transitions from or to them are unreliable.", "In our tests on five halides of Tl or Pb, HSE06's gap with the coupling was 0.4 to 1.0 eV narrower than the measured one.", "The remaining notes are on the crystal's structure and ground state.", "Without spin–orbit coupling, the gap in r²SCAN+rVV10 of a halide of Tl or Pb is typically about 10% too narrow.", "With spin–orbit coupling a gap in r²SCAN+rVV10 is usually too narrow, so it needn't be nearer the real one than the gap without."], "caution": "The crystal's structure or ground state is in some doubt; see the notes after the results.", "values": {"refractive_index_at_long_wavelengths": 2.03, "electronic_permittivity": 4.11, "refractive_index_at_589_nm": 2.08, "refractive_index_at_589_nm_by_polarisation": {"at 31° from a": 2.03, "at 13° from c": 2.11, "along b": 2.11}, "birefringence_at_long_wavelengths": 0.081, "birefringence_at_589_nm": 0.089, "abbe_number": 25, "onset_of_direct_absorption_at_1_per_μm_eV": 4.32, "onset_above_band_gap_eV": 0.35, "onset_of_direct_absorption_at_10_per_μm_eV": 4.51, "direct_absorption_at_589_nm_per_μm": 0, "efficiency_of_an_ideal_solar_cell_0.5_μm_thick_by_direct_absorption_percent": 0.0}, "structure": {"cell": {"a": 18.192, "b": 4.569, "c": 7.012, "beta": 72.02}, "sites": [["Pb", "2a", 0, 0, 0], ["La", "4i", 0.3196, 0, 0.6899], ["Cl", "4i", 0.0968, 0, 0.5404], ["Cl", "4i", 0.176, 0, 0.0339], ["Cl", "4i", 0.29, 0, 0.3164], ["Cl", "4i", 0.4625, 0, 0.7892]], "relaxed_in": "r²SCAN+rVV10", "starting_structure": "a calculated one from the Alexandria database"}, "ground_state": {"method": "r²SCAN+rVV10", "program": "dft", "energy_above_hull_meV_per_atom": 39, "magnetic_order": "none"}, "notes_on_the_results": {"notes": ["Every transition is moved up by 0.87 eV, which without the coupling would make the least direct gap 4.81 eV, as in HSE06. The coupling narrows r²SCAN's least direct gap by 0.54 eV, to 3.40 eV, which the shift makes 4.27 eV. It narrows r²SCAN's band gap by 0.58 eV, and the same change turns the 4.56 eV in HSE06 into 3.97 eV.", "The polarisations' onsets lie close together: their spread, from where one reaches 1 per μm to where all do, is 0.04 eV.", "Up to 11 eV, the mean ε₂, smoothed by 0.1 eV, has a peak of 6.3 at 7.9 eV.", "Without the coupling, by the same functional and shift, absorption would reach 1 per μm at 4.90 eV, which is 0.34 eV above its band gap of 4.56 eV; the spread between polarisations would be 0.12 eV; the index at 589 nm would be 2.06; the Abbe number would be 28.4; a film's efficiency would be 0.0%.", "The remaining notes are on the crystal's structure and ground state.", "The crystal's relaxation moved far from the starting structure.", "The crystal's strongest bonds, judged by their lengths, formed layers before its relaxation, and now form a three-dimensional network."]}, "run_times": {"this_property": ["r²SCAN single point, 2 runs (11 atoms): 9 s (36 k-points) and 26 s (160 k-points) on 4 vCPUs (Intel Xeon).", "r²SCAN single point with band energies (11 atoms, 36 k-points, bands at 86 k-points): 11 s on 16 vCPUs (Intel Xeon).", "r²SCAN single point with band energies, 2 runs (11 atoms, 36 k-points): 9 s (bands at 15 k-points) and 19 s (bands at 44 k-points) on 4 vCPUs (Intel Xeon).", "HSE06 single point with band energies (11 atoms, 30 k-points, bands at 5 k-points): 27 s on 16 vCPUs (Intel Xeon).", "r²SCAN+SOC single point with band energies (11 atoms, 36 k-points, with a search for the band edges over many further k-points): 9 s on 16 vCPUs (Intel Xeon).", "r²SCAN+SOC single point with independent-particle optics (11 atoms, 48 k-points, 1,296-point k-mesh for the optics, 242 bands): 11 min on 16 vCPUs (Intel Xeon).", "r²SCAN single point with independent-particle optics (11 atoms, 48 k-points, 1,296-point k-mesh for the optics, 121 bands): 1.7 min on 16 vCPUs (Intel Xeon).", "r²SCAN single point with independent-particle optics (11 atoms, 64 k-points, 32-point k-mesh for the optics, 121 bands, k·p interpolation between the k-points): 94 s on 4 vCPUs (Intel Xeon).", "Together these used 3.7 vCPU-hours."]}}